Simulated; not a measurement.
{"step": "AlCl* → Al* + Cl*", "face": "θ-CuAl₂(101)", "about": "Part of a network of reactions for the thermal atomic layer deposition of CuAl2 on itself. The slab was cut from the crystal at rev-vdW-DF2's lattice (a = 6.044, c = 4.870 Å), and is 6.3 Å thick, with its lowest 42% of atoms held and Al and Cu outermost. In rev-vdW-DF2 its surface energy is 20% above that of the lowest face that was tried, (001), at chemical potentials midway between those of the film's equilibria with its two neighbouring solids. In rev-vdW-DF2's tests of this slab with Cl, CO and an adatom, a finer k-mesh than the energies' moved an energy of adsorption by up to 0.03 eV (2.5%), a wider cell (where the site was the same) by 0.01 eV (1.1%), and more held layers by 0.11 eV (10.4%), where the percentages are of those energies' mean size. By rev-vdW-DF2's static energies this ending would take up more Al even at the film's Al-poor limit, so a lone fragment here binds to a face that would probably be partly covered. The film is taken to be this form of the crystal, though it may grow in another, or be amorphous.", "method": "Plane-wave PAW DFT in our DFT code. rev-vdW-DF2 made the structures and vibrations, from starts that learned potentials proposed, and r²SCAN+rVV10, optB88-vdW and RPBE are single points on those structures. optB88-vdW is close kin to rev-vdW-DF2, so their agreement shows little, and RPBE has no dispersion, so it binds large fragments too weakly. A star marks what is adsorbed. Each fragment is alone in its cell on a clean face, where a film that grows is crowded and rough. Energies are electronic, with no zero-point energy unless they say so. The slab is Al48Cu24, with its lowest 30 atoms held, in a cell of 1.41 nm² by 22.5 Å, with a dipole correction. Its k-mesh is 2×2 shifted for structures and 3×3 shifted for energies, which are extrapolated from a Gaussian smearing of 0.2 eV. Each energy had a search for lower electronic states. rev-vdW-DF2's also tested for a magnet, and the other methods have spin only where it found one. Wavenumbers are with the slab held still, so by the reduced mass the stretch of a bond to one of its atoms is too low, by up to about half where that atom is much the lighter. Reactants and products are each at their lowest found, and apart, from runs that aren't among those timed here. Free molecules and solids were relaxed in rev-vdW-DF2 too, in cells and meshes of their own, and each method has one cutoff for them and the slab. Atoms count as bonded within 1.22 times the sum of their covalent radii plus 0.1 Å, and hollows of different stacking aren't told apart.", "search": "The learned potential PET-MAD began 18 scans and 40 guesses with the bonds half made, and refined the lowest, which it also tried at 24 other places. Another learned potential climbed from 32 copies of the lowest tops. DFT tried 4 of the lowest paths, and a lower one may exist. Moves between sites and conformers are taken to be faster than the step. One calculator jumped between all these structures, which is the likely cause of any warning on its trajectory's energy.", "known_errors": ["Against 15 barriers of small molecules on Ru, Rh, Ir and NiAl, derived from measurements (three are those of functionals that match molecular beams, one of them RPBE), the mean absolute error was 0.41 eV (46% of the mean size) in rev-vdW-DF2, 0.50 (55%) in r²SCAN+rVV10, 0.35 (39%) in optB88-vdW and 0.16 (18%) in RPBE. On average rev-vdW-DF2 put the 7 from the gas 0.56 eV (77%) too low, the 5 splittings on the surface 0.29 eV (31%) too low and the 3 recombinations 0.28 eV (22%) too high. In rev-vdW-DF2, 29 differences between them of over 0.2 eV (0.87 on average) were 58% off, and 86% had the right sign. So rev-vdW-DF2 missed our pass mark (0.2 eV and 25%, with differences under 50% off and 85% right in sign). RPBE met it. Trends between faces are barely tested. No measured case had a halogen, a precursor or a large ligand, or was on Mo or a silicide.", "In all 26 whole reactions that were checked against tabulated enthalpies (of metal halides, carbonyls and RuO₄), all four methods put the way from the gaseous precursor to the film too far uphill, by a mean 1.6 to 1.9 eV a molecule (47% to 57% of the mean size). Their spread doesn't show this error, and how it's shared among the steps is unknown.", "A random 162 steps were searched again on PET-MAD alone, about three times as hard and from another seed. In rev-vdW-DF2 its top was over 0.1 eV lower (about 14% of a typical barrier) in 24, and that much higher in 11. Only 10 of the lower ones were converged saddles that lead to the products, and those were at most 0.5 eV lower.", "As a test of the program alone, VASP made r²SCAN+rVV10 single points on the same structures for 1099 steps of smaller fragments without spin. Its barriers differed from our DFT code's by a mean 0.004 eV (0.6% of their mean size), and by at most 0.03."], "outcome": "The top is a saddle that was converged on DFT's forces, with a negative curvature along its mode. DFT relaxations from its two sides gave the structures before and after it. Those could stop at 0.05 eV/Å, so either may be a shelf and no true minimum.", "top_above_the_reactants_eV": {"rev-vdW-DF2": 0.39, "r²SCAN+rVV10": 0.49, "optB88-vdW": 0.41, "RPBE": 0.57, "range": "0.18 eV, 39% of their mean size (0.10 eV without RPBE)"}, "top_above_the_free_molecule_eV": {"rev-vdW-DF2": -1.51, "r²SCAN+rVV10": -1.91, "optB88-vdW": -1.39, "RPBE": -1.12, "range": "0.79 eV, 53% of their mean size (0.52 eV without RPBE)", "signs": "agree"}, "reaction_energy_eV": {"rev-vdW-DF2": -0.01, "r²SCAN+rVV10": -0.15, "optB88-vdW": 0.01, "RPBE": 0.17, "range": "0.32 eV, of values near zero (0.16 eV without RPBE)", "signs": "differ, but only by RPBE's"}, "rates": {"about": "By transition-state theory, at kT/h over the highest in free energy of the top and the two sides, with no tunnelling, diffusion or count of equivalent paths. Where two fragments meet, a constant is per site, and is to be multiplied by both coverages. The adsorbate's atoms vibrate harmonically on a rigid slab, with imaginary modes and those under 50 cm⁻¹ raised to that, which understates the entropy of what is loosely bound.", "°C": [200, 300, 400], "forward": {"rev-vdW-DF2_zero_point_change_to_the_top_eV": -0.01, "rev-vdW-DF2_prefactor_over_the_top_at_300_°C_per_s": "1.3e+12", "log10_rate_constant_per_s": {"rev-vdW-DF2": [8.1, 8.8, 9.3], "r²SCAN+rVV10": [7.1, 8.0, 8.6], "optB88-vdW": [7.9, 8.7, 9.2], "RPBE": [6.2, 7.2, 8.0], "range": [1.9, 1.6, 1.3], "range_without_RPBE": [1.0, 0.8, 0.7]}}, "backward": {"rev-vdW-DF2_zero_point_change_to_the_top_eV": -0.01, "rev-vdW-DF2_prefactor_over_the_top_at_300_°C_per_s": "3.6e+12", "log10_rate_constant_per_s": {"rev-vdW-DF2": [8.3, 9.1, 9.6], "r²SCAN+rVV10": [5.9, 7.1, 7.9], "optB88-vdW": [8.5, 9.2, 9.7], "RPBE": [8.4, 9.1, 9.6], "range": [2.6, 2.1, 1.8], "range_without_RPBE": [2.6, 2.1, 1.8]}}, "from_the_gas": {"about": "Of an ideal gas that is trapped at every collision, and then either leaves or takes this step, on 15 sites a nm².", "collisions_per_site_and_s_at_10_Pa": [10000.0, 9300.0, 8600.0], "log10_chance_per_collision": {"rev-vdW-DF2": [0.0, 0.0, 0.0], "r²SCAN+rVV10": [0.0, 0.0, 0.0], "optB88-vdW": [0.0, 0.0, 0.0], "RPBE": [0.0, 0.0, 0.0], "range": [0.0, 0.0, 0.0], "range_without_RPBE": [0.0, 0.0, 0.0]}}}, "in_rev-vdW-DF2": {"apart": {"AlCl*": "Al to 5 Al and 1 Cu", "Al*": "Al to 5 Al and 1 Cu", "Cl*": "Cl to 1 Al and 1 Cu"}, "along_the_path": {"before": {"eV_against_the_top_on_the_structures_mesh": -0.39, "parting_Al1–Cl2_Å": 2.13, "bonded": "Al to 5 Al and 1 Cu"}, "top": {"eV_against_the_top_on_the_structures_mesh": 0.0, "parting_Al1–Cl2_Å": 2.67, "bonded": "Al to 5 Al and 1 Cu; Cl to 1 Al"}, "after": {"eV_against_the_top_on_the_structures_mesh": -0.27, "parting_Al1–Cl2_Å": 4.15, "bonded": "Al to 5 Al and 1 Cu; Cl to 1 Al"}}, "at_the_top": {"bonds_to_the_slab_Å": {"Al1–Cu(s)": [2.57], "Al1–Al(s)": [2.72, 2.8, 2.9, 2.95, 3.04], "Cl2–Al(s)": [2.28]}, "own_bonds_Å": {"Al1–Cl2": 2.67}, "bader_charge_e": -0.42, "bader_charges_e": {"Al1": 0.42, "Cl2": -0.84}, "work_function_eV": {"clean": 4.6, "with_it": 4.63}, "d_band_centre_of_the_bonded_atoms_when_clean_eV": -3.3, "largest_move_of_a_slab_atom_Å": 0.37, "wavenumbers_cm-1": "41i 62 139 152 212 248", "structure_Å": "Al1 0.00 0.00 0.82; Cl2 1.18 2.00 2.15; Al(s) 0.24 0.41 -1.94; Al(s) -1.72 1.88 -0.66; Al(s) 1.30 -2.10 -0.70; Cu(s) 2.28 0.20 -0.35; Al(s) 1.09 2.71 -0.01; Al(s) -2.13 -1.49 0.02"}}, "notes": ["No barrier was sought between the gas and its adsorbed state."], "run_times": ["a search for a fragment's poses with the learned potential PET-MAD (74 atoms): 111 s on 16 vCPUs (AMD EPYC).", "a search for a step's saddles with the learned potential PET-MAD (74 atoms): 324 s on 16 vCPUs (Intel Xeon).", "rev-vdW-DF2 search for a saddle and its ends in our DFT code, with the learned potential PET-MAD choosing the steps, 2 runs (74 atoms): 448 to 469 s each on 16 vCPUs (AMD EPYC).", "rev-vdW-DF2 relaxation of a slab in our DFT code (72 atoms): 53 s on 16 vCPUs (Intel Xeon).", "rev-vdW-DF2 single point on a slab in our DFT code, with a search for lower electronic states, 3 runs (72 to 74 atoms): 18 to 442 s each on 16 vCPUs (AMD EPYC, Intel Xeon).", "r²SCAN+rVV10 single point on a slab in our DFT code, with a search for lower electronic states, 2 runs (72 to 74 atoms): 128 to 152 s each on 16 vCPUs (AMD EPYC, Intel Xeon).", "optB88-vdW single point on a slab in our DFT code, with a search for lower electronic states, 2 runs (72 to 74 atoms): 28 to 66 s each on 16 vCPUs (AMD EPYC, Intel Xeon).", "RPBE single point on a slab in our DFT code, with a search for lower electronic states, 2 runs (72 to 74 atoms): 21 to 23 s each on 16 vCPUs (AMD EPYC).", "searches for saddles and their ends with a learned potential, and not DFT (74 atoms): 6 s on one shared H100.", "rev-vdW-DF2 force constants of an adsorbate by finite differences in our DFT code (74 atoms): 191 s on 16 vCPUs (Intel Xeon)."]}